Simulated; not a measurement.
{"formula": "MoRh5Pt6", "space_group": "Immm", "property": "plasma frequency and Fermi velocity", "method": {"name": "r²SCAN", "program": "The DFT code and BoltzTraP2 26.3.1", "known_error": "In our tests on 28 metals, its plasma frequencies missed the measured ones by 13% in the median and were mostly too high, most of all in the magnets Fe and FeSn, at 1.7 and 2.6 times the measured."}, "notes": ["BoltzTraP2 interpolated the bands from 11197 irreducible k-points. The sums over the Fermi surface are at 300 K, without spin–orbit coupling. The plasma frequency is Drude's, unscreened. All electrons are taken to have one mean free path λ, which isn't calculated. Correlations that make electrons heavier are left out."], "values": {"plasma_frequency_eV": 4.48, "rms_fermi_velocity_1e5_m_per_s": 3.1, "resistivity_times_mean_free_path_1e-16_ohm_m2": 8.45, "lowest_plasma_frequency_eV": 4.19, "highest_plasma_frequency_eV": 4.96, "resistivity_times_mean_free_path_along_best_axis_1e-16_ohm_m2": 7.05, "resistivity_times_mean_free_path_along_worst_axis_1e-16_ohm_m2": 9.89}, "structure": {"cell": {"a": 3.865, "b": 7.803, "c": 11.62}, "sites": [["Mo", "2a", 0, 0, 0], ["Rh", "2d", 0.5, 0, 0.5], ["Rh", "4i", 0, 0, 0.3386], ["Rh", "4j", 0.5, 0, 0.161], ["Pt", "4h", 0, 0.2544, 0.5], ["Pt", "8l", 0, 0.2478, 0.167]], "relaxed_in": "r²SCAN", "starting_structure": "a calculated one from the Alexandria database"}, "ground_state": {"method": "r²SCAN", "program": "dft", "energy_above_hull_meV_per_atom": 35, "magnetic_order": "none"}, "notes_on_the_results": {"notes": ["The plasma frequency is 4.96 eV along b, 4.26 along a and 4.19 along c, with a root mean square of 4.48. On their own k-mesh, these sums have 1.17 states per eV and atom at the Fermi level.", "The resistivity times λ is 7.05 × 10⁻¹⁶ Ω m² along b, 8.92 along a and 9.89 along c, with a harmonic mean of 8.45."]}, "run_times": {"this_property": ["r²SCAN single point with band energies, 28 runs (12 atoms, 288 k-points): from 8 s (bands at 76 k-points) to 2.0 min (bands at 861 k-points) on 16 vCPUs, summing to 20 min.", "BoltzTraP2, band interpolation and Boltzmann transport, 4 runs (12 atoms): from 5 s (11 bands, 76 irreducible k-points) to 12 s (12 bands, 1,319 irreducible k-points) on 4 vCPUs, summing to 27 s.", "BoltzTraP2, band interpolation and Boltzmann transport, 2 runs (12 atoms, 12 bands): 49 s (3,789 irreducible k-points) and 8.4 min (11,197 irreducible k-points) on 32 vCPUs.", "Together these used 10 vCPU-hours."]}}